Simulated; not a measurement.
{"formula": "Ba3MgPa2O9", "space_group": "P-3m1", "property": "relaxed structure and formation energy", "method": {"name": "r²SCAN", "program": "dft", "known_error": "On compounds of Pa to Cm in our tests, with or without rVV10, it missed over 50 measured formation enthalpies by 0.07 to 0.08 eV per atom and 147 volumes by 2.2% on average. Its competing phases and elements may have used any of our builds. Put on one zero, their energies agreed within 0.13 meV per atom in nine of ten, but about one magnetic run in fifty ended in another state."}, "notes": ["A learned potential took the relaxation's first steps, and DFT finished it. No distortion of lower symmetry was looked for, except any that an order of spins or orbitals brings, so the crystal may be unstable against one.", "The values with spin–orbit coupling rest on a further run, with no atom moved. All the others leave it out. With Pa to Cm we haven't tested the coupling's effect on the formation energy against measurement, and it can differ much between functionals and between programs.", "The hull is built from a list of measured and predicted phases of these elements, in the same method. Most of those were relaxed by a learned potential and then loosely by DFT, which in a few left the potential's cell as it was.", "In our tests the cohesive energies of Th to Cm missed by up to 1 eV per atom.", "A label such as Ba1 counts that element's sites, in the structure's order.", "The formation energy is relative to bcc Ba, hcp Mg, tetragonal Pa and O₂ molecules.", "Our list of phases has no other structure of this formula, so none was compared.", "Few compounds of Pa have been made, so a missing competing phase is likelier than usual.", "Protactinium has no stable isotope, so this crystal is radioactive.", "Where empty 5f levels set the gap, that in r²SCAN can be far narrower than a hybrid functional's, and we haven't tested it against measurement.", "With spin–orbit coupling a gap in r²SCAN is usually too narrow, so it needn't be nearer the real one than the gap without."], "values": {"formation_energy_eV_per_atom": -3.484, "energy_above_hull_meV_per_atom": 11, "cohesive_energy_eV_per_atom": 6.56, "band_gap_eV": 3.51, "gap_is_direct": false, "least_direct_gap_eV": 3.62, "density_g_per_cm3": 7.2, "volume_Å3_per_atom": 16.02, "magnetic_order": "none", "formation_energy_with_spin_orbit_eV_per_atom": -3.5, "band_gap_with_spin_orbit_eV": 3.19, "least_direct_gap_with_spin_orbit_eV": 3.19, "dimensions_of_bonding": 3, "is_polar": false, "nearest_neighbours_Å": {"Pa–O": 2.12, "Mg–O": 2.13, "Ba–O": 2.94}, "neighbours": {"Ba1": "12 O (6 at 3.04 and 6 at 3.07 Å) [BaO₁₂ cuboctahedron]", "Ba2": "12 O (3 at 2.94, 6 at 3.04 and 3 at 3.16 Å) [BaO₁₂ cuboctahedron]", "Mg": "6 O at 2.13 Å [MgO₆ octahedron]", "Pa": "6 O (3 at 2.12 and 3 at 2.22 Å) [PaO₆ octahedron]", "O1": "2 Pa at 2.22 Å (180° apart) and 4 Ba (2 at 3.04 and 2 at 3.16 Å)", "O2": "1 Pa at 2.12 Å, 1 Mg at 2.13 Å and 4 Ba (1 at 2.94, 2 at 3.04 and 1 at 3.07 Å)"}, "shortest_distances_of_other_pairs_Å": {"Ba–Pa": 3.53, "Ba–Mg": 3.68}, "lowest_mixture_of_other_formulas": [{"formula": "Ba4Pa2O9", "space_group": "P2_1/c", "share_of_atoms": 0.5, "formation_energy_eV_per_atom": -3.489, "structure_is_by_analogy": true}, {"formula": "Ba2Pa2O7", "space_group": "Imma", "share_of_atoms": 0.367, "formation_energy_eV_per_atom": -3.695, "structure_is_by_analogy": true}, {"formula": "MgO", "space_group": "Fm-3m", "share_of_atoms": 0.133, "formation_energy_eV_per_atom": -2.973, "structure_is_from": "the Materials Project"}], "energy_above_that_mixture_meV_per_atom": 11}, "structure": {"cell": {"a": 6.074, "c": 7.519}, "sites": [["Ba", "1a", 0, 0, 0], ["Ba", "2d", "1/3", "2/3", 0.3501], ["Mg", "1b", 0, 0, 0.5], ["Pa", "2d", "1/3", "2/3", 0.8198], ["O", "3e", 0.5, 0, 0], ["O", "6i", 0.1656, 0.8344, 0.6634]], "relaxed_in": "r²SCAN", "before_relaxation": {"source": "a calculated one from the Alexandria database", "space_group": "P-3m1", "cell": {"a": 6.13, "c": 7.581}, "sites": [["Ba", "1a", 0, 0, 0], ["Ba", "2d", "1/3", "2/3", 0.3507], ["Mg", "1b", 0, 0, 0.5], ["Pa", "2d", "1/3", "2/3", 0.8212], ["O", "3e", 0.5, 0, 0], ["O", "6i", 0.1664, 0.8336, 0.6644]]}}, "notes_on_the_results": {"notes": ["Through its 12 O, Ba1 shares faces with 6 Ba, 2 Mg and 6 Pa, and corners with 12 Ba. Through its 12 O, Ba2 shares faces with 6 Ba, 3 Mg and 5 Pa, and corners with 12 Ba. Through its 6 O, Mg shares faces with 8 Ba, and corners with 6 Pa. Through its 6 O, Pa shares faces with 8 Ba, and corners with 3 Mg and 3 Pa (Pa–O–Pa 180°).", "The relaxed crystal is itself among the listed phases, one from Alexandria.", "No moments survive from a start with parallel spins.", "The band gap is indirect, from K to L. The least direct gap lies at A."]}, "run_times": {"relaxation_and_ground_state": ["The learned potential PET-MAD, first guess at the structure, which DFT may not use (15 atoms): 18 s on 4 vCPUs (Intel Xeon).", "r²SCAN single point, 3 runs (15 atoms): from 5 s (36 k-points) to 7 s (144 k-points) on 4 vCPUs (AMD EPYC), summing to 19 s.", "r²SCAN relaxation (15 atoms, 36 k-points, 5 steps): 7 s on 4 vCPUs (AMD EPYC).", "r²SCAN single point with band energies, 2 runs (15 atoms, 36 k-points): 8 s (bands at 28 k-points) and 10 s (bands at 39 k-points) on 4 vCPUs (AMD EPYC).", "r²SCAN+SOC single point with band energies, 2 runs (15 atoms, 36 k-points): 8 s (bands at 9 k-points) and 22 s (with a search for the band edges over many further k-points) on 16 vCPUs (Intel Xeon).", "Together these used 12 vCPU-minutes."]}}